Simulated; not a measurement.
{"formula": "BaPd2InGa", "space_group": "P4/nmm", "property": "barrier to an atom's migration", "of": {"atom": "Pd", "mechanism": "interstitial", "path": "the easiest"}, "method": {"name": "r²SCAN in a supercell, on paths from nudged elastic bands in the learned potential PET-MAD", "program": "The DFT code, with UPET 0.3.1 and ASE 3.30 for the paths", "known_error": ""}, "notes": ["The barrier is the least energy, above the lowest form of one isolated interstitial, at which the hops that were found join into an endless path. The energy to make the interstitial, its binding to other defects, and zero-point motion are left out.", "The supercell has 80 atoms and repeats every 13.0 Å, with the crystal's lattice held. The interstitial is neutral, since the crystal is a metal.", "The potential's own figures, the hops' lengths and the size corrections come from structures that the learned potential PET-MAD relaxed and DFT didn't. The potential was trained on r²SCAN.", "Each energy has its own size correction, for the strain between the defect and its periodic copies, which the potential finds in a cell of 320 atoms.", "An element's sites are numbered in the order in which the structure lists them.", "The search follows a limited number of forms and hops, and can miss a lower path.", "Fixed settings of the search for hops, unless a run says otherwise: BFGS relaxes the defect's forms to 0.015 eV/Å or for 150 steps, whichever comes first. Each hop is first relaxed halfway along, in up to 5 of the roomiest ways past the atoms in between. Only hops that may bear on a barrier, and a few more, get a band, by one of those ways. Another way gets one only if its middle lies below that band's top, so a lower way can be missed. A band starts with 5 to 9 images between its ends, and has springs of 1 eV/Å² and the improved tangent. FIRE moves it to 0.3 eV/Å or for 25 steps, and then, with its top image climbing and looser limits for the others, to 0.04 eV/Å or for 80 steps. A band that passes a resting place is split there. A top image that hasn't settled is then moved on its own, by BFGS. A hop is given up if its ends relax to other places, if over 0.12 eV/Å is left on its top image, or if an atom jumps over 2.2 Å between images. In a larger cell BFGS relaxes each form and saddle to 0.01 eV/Å or for 110 steps, with a saddle kept from moving along its unstable mode, or along its band if none is found. It counts as lost there if its fastest atom's distance to one of its 4 nearest neighbours changes by over 0.3 Å. Any band still running 120 minutes into the search is stopped, and so is any relaxation at 180 minutes.", "Fixed settings of the denser bands in PET-MAD: up to 12 hops that still have no saddle, and may decide the easiest path or the barrier that was asked for, get such bands from two starts, and keep the lower. Those have 7 to 35 images between their ends, whatever number the run has set, and springs of 5 eV/Å². FIRE moves them whole for up to 250 steps, and only then do their top images climb, by BFGS. They are given up 220 minutes into the search, and in this potential the search's other two limits on time are 180 minutes longer than usual.", "Fixed settings of DFT's correction of a hop: it takes up to 10 quasi-Newton steps, which start from the potential's force constants and move no atom over 0.2 Å. They end once the next is predicted to change the energy by under 0.02 eV, or 0.06 after the last that is allowed, and that change is added. A saddle whose first forces reach 0.15 eV/Å (rms) is also tested by a step off it, if any step is left."], "structure": {"origin_choice": 2, "cell": {"a": 4.595, "c": 10.77}, "sites": [["Ba", "2c", 0.25, 0.25, 0.2337], ["Pd", "2a", 0.75, 0.25, 0], ["Pd", "2c", 0.25, 0.25, 0.6484], ["In", "2b", 0.75, 0.25, 0.5], ["Ga", "2c", 0.25, 0.25, 0.8925]], "relaxed_in": "r²SCAN", "starting_structure": "a calculated one from the Open Quantum Materials Database"}, "values": {"barrier_eV": 0.43, "path_crosses_the_crystal": "in the ab plane", "hops_calculated_in_DFT": [{"between": "form A and form B", "atoms_move_by_Å": [1.77, 1.23], "saddle_above_the_lowest_form_eV": 0.43}], "energy_above_the_lowest_form_eV": {"form A": 0.0, "form B": 0.43}, "neighbours_of_the_atom_that_moves_farthest": {"at_the_limiting_saddle": "1 Ga at 2.41 Å and 2 Pd at 2.56 to 2.90 Å", "nearest_other_atom_there": "Ba at 2.81 Å", "nearest_Ga_there_had_they_not_moved": "1.87 Å"}, "size_correction_in_the_barrier_eV": -0.02, "by_the_learned_potential_alone": {"barrier_eV": 0.44, "energies_along_the_limiting_hop_without_size_correction_eV": [0.0, 0.11, 0.27, 0.37, 0.44, 0.46, 0.44], "limiting_hop_bows_by_Å": 0.2}}, "ground_state": {"method": "r²SCAN", "program": "dft", "energy_above_hull_meV_per_atom": 31, "magnetic_order": "none"}, "notes_on_the_results": {"notes": ["As the potential relaxes it, without DFT, the interstitial can rest in several forms. Form A is at (0.25, 0.75, 0.24), with 2 Ga at 2.60 Å, 3 Pd at 2.72 Å, 1 In at 2.73 Å and 2 Ba at 2.75 Å. Form B, which is 0.42 eV higher, is a pair of Pd atoms 2.59 Å apart, in place of one on a site of Pd2. Form C, which is 0.48 eV higher, is at (0.15, 0.15, 0.00), with 1 Ga at 2.32 Å, 1 more Ga at 2.77 Å, 4 Pd at 2.59 to 2.85 Å and 1 Ba at 2.78 Å. Form D, which is 0.48 eV higher, is at (0.25, 0.25, 0.45), with 4 In at 2.60 Å, 1 Pd at 2.60 Å and 1 Ba at 2.68 Å.", "For the interstitial, DFT's energy is that of a structure which the potential relaxed and DFT didn't, since DFT's forces on it were already small.", "On the potential's interstitial and saddle, r²SCAN found forces of 0.05 eV/Å (rms). Relaxing the saddle in r²SCAN moved atoms by up to 0.07 Å. That took 1 step for the saddle.", "Of 40 candidate hops, the potential has a finished band for 30. The search dropped 2 of the 40 beforehand, for lying over about 5 eV halfway or for sliding to another resting place. With no correction for the cell's size, it has the limiting hop's top at 0.46 eV. The lowest hops that this calculation left to the potential are one from form B to form D, in which 2 atoms move together, by 1.40 and 0.97 Å, with its top at 0.52 eV; one from form C to form C, of 0.90 Å along a, at 0.57 eV; one from form C to form C, in which 2 atoms move together, by 1.91 and 1.90 Å, at 0.57 eV. Those with no finished band include one from form C to form C, in which 2 atoms move, by 2.78 and 1.90 Å, whose roughly relaxed middle lies at 0.59 eV.", "Joining hops into one network in all three directions takes 1.24 eV, by a calculation that rests partly on structures which only the potential relaxed.", "In the supercell the potential has 0.46 eV for the saddle that limits its own easiest path, and on the same structures, with no atom moved, a second potential, PET-OMat, has 0.52 eV."]}, "run_times": {"this_property": ["The learned potential PET-MAD, relaxations and nudged elastic bands for an interstitial's hops, then single points of the smaller cell in PET-OMat (81 atoms, at least 30 paths, minima and saddles relaxed again with 321 atoms): 85 min on 16 vCPUs (Intel Xeon).", "The learned potential PET-MAD, finite-difference Hessian to precondition DFT's steps, 3 runs (81 atoms): 44 to 47 s each on 4 vCPUs (Intel Xeon), summing to 2.3 min.", "r²SCAN single point, 5 runs (81 atoms, 32 k-points): 2.0 to 4.4 min each on 16 vCPUs, summing to 17 min.", "Together these used 27 vCPU-hours."]}}